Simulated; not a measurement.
{"formula": "Ag2FeAlO4", "space_group": "P-3m1", "property": "altermagnetism and spin splitting", "method": {"name": "r²SCAN+U (U = 2.5 eV on Fe)", "program": "dft", "known_error": "Its classing of a given order agreed with a second analysis for all 137 antiferromagnets in our tests, so it is as sure as the calculated order and structure."}, "notes": ["These values belong to the calculated collinear order, which may well not be the real one, and another order would have others.", "The remaining notes are on the crystal's structure and ground state.", "In our tests on oxides, the gap in r²SCAN with a U missed measured ones by 0.5 eV on average, and was about as often too wide as too narrow.", "r²SCAN+U can choose the wrong magnetic order, or give one to a crystal that really has none."], "structure": {"cell": {"a": 2.955, "c": 12.394}, "sites": [["Ag", "2d", "1/3", "2/3", 0.2543], ["Fe", "1a", 0, 0, 0], ["Al", "1b", 0, 0, 0.5], ["O", "2d", "1/3", "2/3", 0.0857], ["O", "2d", "1/3", "2/3", 0.4245]], "relaxed_in": "r²SCAN+U (U = 2.5 eV on Fe)", "starting_structure": "a calculated one from the Open Quantum Materials Database"}, "values": {"is_altermagnet": false, "largest_spin_moment_within_a_sphere_μB": 3.97}, "ground_state": {"method": "r²SCAN+U", "program": "dft", "energy_above_hull_meV_per_atom": 18, "magnetic_order": "antiferromagnetic"}, "notes_on_the_results": {"notes": ["In the calculated order, spins are opposed in 1/3 of the Fe–Fe pairs at 2.95 Å. The real crystal's pattern can be another.", "It isn't an altermagnet, since a translation takes one spin's atoms to the other's, which makes the two spins' bands the same at every k-point. None of the orders that were searched is one."]}}